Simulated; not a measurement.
{"formula": "Ca6Ag5Al", "space_group": "Immm", "property": "optical response and colour of a metal", "method": {"name": "r²SCAN", "program": "dft", "known_error": "In our tests on 21 metals, its reflectance near 633 nm missed the measured one by 4 percentage points in the median, but by 19 to 28 in copper, TiN and AuAl₂, and in an earlier test by 38 in VN."}, "notes": ["The spectrum is that of independent particles, without local fields or spin–orbit coupling. The free electrons' damping isn't calculated, but taken as 0.1 eV. The transitions between bands are smeared by 0.1 eV, and their lifetimes, which would smooth peaks and dips, are left out.", "A reflectance is a flat surface's at normal incidence, and the colour is that of its mirror reflection in daylight. They and ε are means over polarisations. The film is free-standing and has that mean ε, and the sunlight is AM1.5G. The sphere is far smaller than the wavelength, and a value for a range is a mean over photon energy.", "r²SCAN puts the filled d bands of Ag too high, so any transitions from them begin too low, in a true metal by some tenths of an eV.", "The lowest plasmon is taken as the first energy at which ε₁ rises through zero with an ε₂ under 2, or under 5 if that zero is sharp. The strongest peak of energy loss can lie far higher. Over 8 eV ε₁ often grazes zero, so the plasmon can be many eV wide, and another zero could have counted. Its energy hasn't been tested against measurement."], "values": {"unscreened_plasma_energy_of_free_electrons_eV": 4.83, "least_unscreened_plasma_energy_over_polarisations_eV": 4.16, "polarisation_of_plasmon_and_onset": "along b", "lowest_plasmon_eV": 10.31, "interband_onset_eV": null, "reflectance_percent": {"450 nm": 44, "550 nm": 53, "633 nm": 59, "650 nm": 61}, "permittivity_at_633_nm": {"ε1": -5.3, "ε2": 6.4}, "interband_ε2": {"0.5 eV": 91, "0.75 eV": 37, "1 eV": 12, "1.25 eV": 6.1, "1.5 eV": 4.0, "2 eV": 6.1, "3 eV": 5.5, "5 eV": 3.4}, "plasmonic_quality_−ε1/ε2_at_633_nm": 0.84, "colour_CIELAB": {"L*": 78, "a*": 2, "b*": 9, "C*": 9}, "sunlight_absorbed_by_an_opaque_piece_percent": 30, "daylight_through_a_10_nm_film_percent": 52, "width_of_hyperbolic_range_eV": 0.0, "absorption_of_a_small_sphere_in_water_um2_per_um3": {"400 to 700 nm": 42, "700 to 1350 nm": 5.5}, "mean_interband_ε2_from_800_to_2500_nm": 23}, "structure": {"cell": {"a": 5.201, "b": 7.399, "c": 15.694}, "sites": [["Ca", "4g", 0, 0.2489, 0], ["Ca", "8l", 0, 0.2499, 0.3323], ["Ag", "2b", 0, 0.5, 0.5], ["Ag", "4i", 0, 0, 0.1661], ["Ag", "4j", 0.5, 0, 0.3386], ["Al", "2c", 0.5, 0.5, 0]], "relaxed_in": "r²SCAN", "starting_structure": "a calculated one from the Alexandria database"}, "ground_state": {"method": "r²SCAN", "program": "dft", "energy_above_hull_meV_per_atom": 43, "magnetic_order": "none"}, "notes_on_the_results": {"notes": ["The free electrons' plasma energy is 4.83 eV (4.6 along a, 5.6 along b and 4.2 along c). The plasmon is given for light polarised along b, where the crystal conducts best. That polarisation's ε₁ first rises through zero at 4.28 eV, but with an ε₂ of 3.1 that is too damped to count as a plasmon. With such a loss a zero counts only if its width is under a fifth of its energy, and this one's width is 1.86 eV. The lowest zero that is sharp, or has little loss, is the plasmon at 10.31 eV.", "Up to 8 eV, the mean ε₂ of the transitions between bands has local peaks of 6.2 at 2.1 eV and 4.2 at 4.6 eV. For light polarised along b, the ε₂ of the transitions between bands is already over 1 at 0.3 eV, the lowest energy that is looked at, so no onset is given. A clear window, in which it stays under 1 just above the plasmon, is looked for only where the plasmon lies under 5 eV.", "At 633 nm, depending on the polarisation, it reflects 58% along a, 59% along b and 61% along c, a contrast of 3 points.", "Between 0.5 and 5 eV, a small sphere of it in water absorbs with its most prominent peak at 3.84 eV, where its cross-section for each volume is 89 μm² per μm³ and ε is −1.8 + 3.6i for the polarisation that absorbs most. The sphere's plasmon needs ε₁ near −3.5 and a small ε₂.", "From 5.55 eV to 5.99 eV, ε₁ is negative for one polarisation and positive for another, and that is the widest of several such stretches. But to count as hyperbolic it has to be larger in size than ε₂ in both, and no such range is 0.05 eV wide. Within that stretch it comes nearest at 5.77 eV, where ε is −0.13 + 3.0i along a, 0.08 + 3.2i along b and 0.13 + 3.1i along c."]}, "run_times": {"this_property": ["r²SCAN single point with independent-particle optics (12 atoms, 192 k-points, 96-point k-mesh for the optics, 195 bands, k·p interpolation between the k-points): 2.1 min on 4 vCPUs (AMD EPYC)."]}}